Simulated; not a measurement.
{"formula": "YInSe3", "space_group": "P2_1/m", "property": "band gap", "method": {"name": "HSE06, without phonons or spin–orbit coupling, but for the values that name the coupling", "program": "dft", "known_error": "In our tests on 150 semiconductors to which it gave 1 to 4 eV, HSE06 missed the measured gap by 0.3 eV on average, and was up to about 1 eV too narrow in ionic ones."}, "notes": ["HSE06's band edges were sought on its k-mesh, at points where the ground state's bands lie at or near their edges, and where its own levels pointed to a narrower gap. So a place that symmetry doesn't fix is usually taken from those bands, and is only rough.", "Coordinates of k are in the reciprocal axes of the conventional cell."], "caution": "The crystal's structure or ground state is in some doubt; see the notes after the results.", "values": {"band_gap_eV": 1.98, "gap_type": "indirect, but nearly direct", "valence_top_at": "near k = (0, 0.14, 0)", "conduction_bottom_at": "near k = (0, 0, 0.1)", "least_direct_gap_eV": 2.01, "least_direct_gap_at": "Γ", "band_gap_with_spin_orbit_eV": 1.97}, "structure": {"cell": {"a": 7.171, "b": 4.113, "c": 10.22, "beta": 98.51}, "sites": [["Y", "2e", 0.2153, 0.25, 0.4292], ["In", "2e", 0.3842, 0.25, 0.8606], ["Se", "2e", 0.0405, 0.25, 0.6604], ["Se", "2e", 0.5296, 0.25, 0.6437], ["Se", "2e", 0.7373, 0.25, 0.0209]], "relaxed_in": "r²SCAN+rVV10", "starting_structure": "a calculated one from the Alexandria database"}, "ground_state": {"method": "r²SCAN+rVV10", "program": "dft", "energy_above_hull_meV_per_atom": 79, "band_gap_eV": 1.49, "magnetic_order": "none"}, "notes_on_the_results": {"notes": ["At their nearest, the two edges' k-points lie 0.23 Å⁻¹ apart.", "The gap with spin–orbit coupling is HSE06's, less the 0.01 eV that the coupling takes from the gap in r²SCAN on this structure.", "The remaining notes are on the crystal's structure and ground state.", "Another structure of this formula, one from OQMD in space group R3m, lies 53 meV per atom below the crystal."]}, "run_times": {"this_property": ["HSE06 single point with band energies (10 atoms, 70 k-points, bands at 5 k-points): 40 s on 16 vCPUs (Intel Xeon).", "r²SCAN single point, 2 runs (10 atoms): 6 s (36 k-points) and 16 s (144 k-points) on 4 vCPUs (Intel Xeon).", "r²SCAN single point with band energies (10 atoms, 36 k-points, bands at 93 k-points): 11 s on 16 vCPUs (Intel Xeon).", "r²SCAN single point with band energies, 2 runs (10 atoms, 36 k-points): 8 s (bands at 11 k-points) and 10 s (bands at 20 k-points) on 4 vCPUs (Intel Xeon).", "r²SCAN+SOC single point with band energies (10 atoms, 36 k-points, with a search for the band edges over many further k-points): 13 s on 16 vCPUs (Intel Xeon).", "Together these used 20 vCPU-minutes.", "Of these, the runs added for a study of the band edges with spin–orbit coupling (methods run: r²SCAN, r²SCAN+SOC) used 9.1 vCPU-minutes.", "A calculation may also rest on runs that weren't added for it."]}}